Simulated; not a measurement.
{"formula": "Cs2TlTaO4", "space_group": "Imm2", "property": "effective masses", "method": {"name": "r²SCAN without spin–orbit coupling or phonons, as the bare bands' conductivity masses, averaged over each edge's carriers at 300 K", "program": "The DFT code and BoltzTraP2 26.3.1", "known_error": "In our tests against HSE06 with spin–orbit coupling, r²SCAN's mean masses were 8% off for the electrons of 12 semiconductors and 13% off for the holes of nine, which were mostly too light."}, "notes": ["A carrier's mass is the harmonic mean over directions.", "The distance to the next band is the least at one k-point, among the states within 0.1 eV of the edge.", "Spin–orbit coupling on its heavy atoms can change the masses markedly.", "Coordinates of k are in the reciprocal axes of the conventional cell.", "The remaining notes are on the crystal's structure and ground state.", "In a wide-gap oxide of Ti, V, Nb, Ta, Mo or W, the gap in r²SCAN is typically 0 to 15% below the measured edge of absorption, by our tests.", "With spin–orbit coupling a gap in r²SCAN is usually too narrow, so it needn't be nearer the real one than the gap without."], "values": {"electron_mass_mₑ": 1.0, "electron_masses_by_direction_mₑ": {"along a": 0.6, "along b": 1.1, "along c": 3.0}, "electron_density_of_states_mass_mₑ": 2.5, "effective_density_of_conduction_states_at_300_K_per_cm3": 1e+20, "conduction_bottom_at": "near k = (0.35, 0, 0)", "distance_to_the_next_conduction_band_eV": 0.56, "hole_mass_mₑ": 2.1, "hole_masses_by_direction_mₑ": {"along b": 1.4, "along a": 2.2, "along c": 3.5}, "hole_density_of_states_mass_mₑ": 3.3, "effective_density_of_valence_states_at_300_K_per_cm3": 1.5e+20, "valence_top_at": "zone-boundary point k = (0.5, 0.5, 0.5)", "distance_to_the_next_valence_band_eV": 0.49}, "structure": {"cell": {"a": 6.358, "b": 8.885, "c": 6.946}, "sites": [["Cs", "4d", 0, 0.2492, 0], ["Tl", "2a", 0, 0, 0.4584], ["Ta", "2b", 0, 0.5, 0.555], ["O", "4c", 0.2605, 0, 0.2103], ["O", "4d", 0, 0.3274, 0.4078]], "relaxed_in": "r²SCAN", "starting_structure": "a calculated one from the Open Quantum Materials Database"}, "ground_state": {"method": "r²SCAN", "program": "dft", "energy_above_hull_meV_per_atom": 5, "magnetic_order": "none"}, "run_times": {"this_property": ["r²SCAN single point with band energies, 2 runs (8 atoms, 48 k-points): 9 s (bands at 1 k-point) and 20 s (bands at 54 k-points) on 4 vCPUs (Intel Xeon).", "r²SCAN single point with band energies, 4 runs (8 atoms, 48 k-points): from 9 s (bands at 253 k-points) to 23 s (bands at 320 k-points) on 16 vCPUs (Intel Xeon), summing to 69 s.", "BoltzTraP2, band interpolation and Boltzmann transport (8 atoms, 3 bands, 559 irreducible k-points): 3 s on 4 vCPUs (AMD EPYC).", "Together these used 21 vCPU-minutes."]}}